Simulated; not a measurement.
{"formula": "Hf2TiNi3PdAs4", "space_group": "Pm", "property": "orbital make-up of the electronic states", "method": {"name": "r²SCAN, with Löwdin's projections of the states", "program": "our DFT code", "known_error": "In our tests on 61 crystals, our DFT code and VASP agreed within 0.05 eV on a centre and 1 point on a share nine times in ten, but another choice of orbitals often changes a share by 10 to 60% of itself, and typically moves a centre by 0.1 eV, or by 0.3 for an early metal's d and 0.7 for a metal's p."}, "notes": ["Our DFT code projects the states on free atoms' orbitals, made orthogonal by Löwdin's method, and our own script averages over energy, so counts and shares are approximate.", "A shell's centre is the mean energy of the middle 80% of its filled states, over all its element's atoms, and its marks are the means around their 10% and 90% points. Its count includes its share of the bonds, so a formally empty shell has one too.", "Energies are from the Fermi level, and states are counted down to −12 eV, or −17 for Hf 5d, Ti 3d, As 4s and As 4p. A shell may have gaps between its marks, so its centre is a mean and needn't be a level. Weight in a distant band can pull a mark far out, and the centre too.", "Densities of states are of both spins, and are converged to about 5%, except beside narrow peaks and in dips. Those at the Fermi level are averaged over about 0.1 eV, so beside a steep edge they take in its tail.", "The rest of the states lies in shells that aren't named, such as most elements' outer s, or in no orbital, as between the atoms. Most metals' empty p shells aren't projected on, so their neighbours' counts and shares take in part of that weight.", "These states are calculated without spin–orbit coupling, which would split Hf 5d."], "values": {"filled_shells": {"Hf 5d": {"electrons_per_atom": 3.1, "centre_eV": -3.35, "lower_mark_eV": null, "upper_mark_eV": -0.8}, "Ti 3d": {"electrons_per_atom": 3.0, "centre_eV": -2.3, "lower_mark_eV": -6.3, "upper_mark_eV": -0.6}, "Ni 3d": {"electrons_per_atom": 8.9, "centre_eV": -2.32, "lower_mark_eV": -4.2, "upper_mark_eV": -1.0}, "Pd 4d": {"electrons_per_atom": 9.1, "centre_eV": -4.16, "lower_mark_eV": -5.9, "upper_mark_eV": -2.0}, "As 4s": {"electrons_per_atom": 1.6, "centre_eV": -12.27, "lower_mark_eV": -13.3, "upper_mark_eV": -7.8}, "As 4p": {"electrons_per_atom": 3.8, "centre_eV": -4.48, "lower_mark_eV": -6.7, "upper_mark_eV": -1.4}}, "states_at_the_fermi_level_per_eV_per_atom": 0.13, "mean_states_per_eV_per_atom_in_ranges_from_the_fermi_level": {"−1.5 to 0 eV": 0.62, "−0.3 to 0 eV": 0.17, "0 to 0.3 eV": 0.49, "0 to 1.5 eV": 0.59}, "shares_at_the_fermi_level_percent": {"Ni 3d": 28, "Ti 3d": 25, "Hf 5d": 21, "As 4p": 16, "Pd 4d": 4, "As 4s": 1, "the rest": 4}, "states_at_the_fermi_level_per_eV_per_atom_of_its_element": {"Hf 5d": 0.15, "Ti 3d": 0.36, "Ni 3d": 0.14, "Pd 4d": 0.052, "As 4s": 0.004, "As 4p": 0.059}}, "structure": {"cell": {"a": 6.348, "b": 3.786, "c": 7.234, "beta": 90.7}, "sites": [["Hf", "1a", 0, 0, 0], ["Hf", "1b", 0.0702, 0.5, 0.6185], ["Ti", "1a", 0.5072, 0, 0.1349], ["Ni", "1a", 0.3862, 0, 0.7504], ["Ni", "1a", 0.9173, 0, 0.3655], ["Ni", "1b", 0.1642, 0.5, 0.252], ["Pd", "1b", 0.6832, 0.5, 0.8716], ["As", "1a", 0.3049, 0, 0.4287], ["As", "1a", 0.7674, 0, 0.6622], ["As", "1b", 0.2951, 0.5, 0.9432], ["As", "1b", 0.7762, 0.5, 0.2188]], "relaxed_in": "r²SCAN", "starting_structure": "a calculated one from the Open Quantum Materials Database"}, "ground_state": {"method": "r²SCAN", "program": "our DFT code", "energy_above_hull_meV_per_atom": 16, "magnetic_order": "none"}, "notes_on_the_results": {"notes": ["Part of Hf 5d lies far down, among the s bands, which pull its lower mark down to −8.8 eV, so that isn't given as a value.", "Within 1.5 eV of the Fermi level the density of states, per eV and atom and averaged over about 0.1 eV, is highest (1.01) at −0.75 eV. Within 1.5 eV of the Fermi level it is lowest (0.13) at −0.05 eV."]}, "run_times": {"this_property": ["Our DFT code, r²SCAN single point with density of states (11 atoms, 270 k-points, 1,683-point k-mesh for the density of states): 1.8 min on 16 vCPUs (AMD EPYC)."]}}